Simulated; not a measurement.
{"formula": "Mn2Pt9Sn", "space_group": "P4/mmm", "property": "orbital make-up of the electronic states", "method": {"name": "r²SCAN, with Löwdin's projections of the states", "program": "our DFT code", "known_error": "In our tests on 61 crystals, our DFT code and VASP agreed within 0.05 eV on a centre and 1 point on a share nine times in ten, but another choice of orbitals often changes a share by 10 to 60% of itself, and typically moves a centre by 0.1 eV, or by 0.3 for an early metal's d and 0.7 for a metal's p."}, "notes": ["Our DFT code projects the states on free atoms' orbitals, made orthogonal by Löwdin's method, and our own script averages over energy, so counts and shares are approximate.", "A shell's centre is the mean energy of the middle 80% of its filled states, over all its element's atoms, and its marks are the means around their 10% and 90% points. Its count includes its share of the bonds, so a formally empty shell has one too.", "Energies are from the Fermi level, and states are counted down to −12 eV, or −17 for Sn 5s and Sn 5p. A shell may have gaps between its marks, so its centre is a mean and needn't be a level. Weight in a distant band can pull a mark far out, and the centre too.", "Densities of states are of both spins, and are converged to about 5%, except beside narrow peaks and in dips. Those at the Fermi level are averaged over about 0.1 eV, so beside a steep edge they take in its tail.", "The rest of the states lies in shells that aren't named, such as most elements' outer s, or in no orbital, as between the atoms. Most metals' empty p shells aren't projected on, so their neighbours' counts and shares take in part of that weight.", "These states are calculated without spin–orbit coupling, which would split Pt 5d and Sn 5p.", "The remaining notes are on the crystal's structure and ground state.", "r²SCAN can give a metal moments that are too large, or that the real one lacks, and can choose the wrong order."], "values": {"filled_shells": {"Mn 3d": {"electrons_per_atom": 5.5, "centre_eV": -2.89, "lower_mark_eV": -5.2, "upper_mark_eV": -1.0}, "Pt 5d": {"electrons_per_atom": 9.0, "centre_eV": -3.43, "lower_mark_eV": -5.9, "upper_mark_eV": -1.0}, "Sn 5s": {"electrons_per_atom": 1.4, "centre_eV": -8.19, "lower_mark_eV": -10.8, "upper_mark_eV": -1.1}, "Sn 5p": {"electrons_per_atom": 2.5, "centre_eV": -5.3, "lower_mark_eV": -7.8, "upper_mark_eV": -1.8}}, "states_at_the_fermi_level_per_eV_per_atom": 0.7, "mean_states_per_eV_per_atom_in_ranges_from_the_fermi_level": {"−1.5 to 0 eV": 0.98, "−0.3 to 0 eV": 0.75, "0 to 0.3 eV": 0.66, "0 to 1.5 eV": 0.33}, "shares_at_the_fermi_level_percent": {"Pt 5d": 80, "Mn 3d": 5, "Sn 5p": 2, "Sn 5s": 1, "the rest": 12}, "states_at_the_fermi_level_per_eV_per_atom_of_its_element": {"Mn 3d": 0.22, "Pt 5d": 0.74, "Sn 5s": 0.08, "Sn 5p": 0.14}}, "structure": {"cell": {"a": 3.951, "c": 11.849}, "sites": [["Mn", "2g", 0, 0, 0.3376], ["Pt", "1c", 0.5, 0.5, 0], ["Pt", "2e", 0, 0.5, 0.5], ["Pt", "2h", 0.5, 0.5, 0.3363], ["Pt", "4i", 0, 0.5, 0.1739], ["Sn", "1a", 0, 0, 0]], "relaxed_in": "r²SCAN", "starting_structure": "a calculated one from the Alexandria database"}, "ground_state": {"method": "r²SCAN", "program": "our DFT code", "energy_above_hull_meV_per_atom": 10, "magnetic_order": "ferromagnetic"}, "notes_on_the_results": {"notes": ["Within 1.5 eV of the Fermi level the density of states, per eV and atom and averaged over about 0.1 eV, is highest (1.31) at −0.95 eV. Within 1.5 eV of the Fermi level it is lowest (0.13) at +0.95 eV."]}, "run_times": {"this_property": ["Our DFT code, r²SCAN single point with density of states (12 atoms, 243 k-points, 1,734-point k-mesh for the density of states, spin-polarised): 55 s on 16 vCPUs (AMD EPYC)."]}}